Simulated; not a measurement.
{"material": "amorphous As₁₅Ge₁₃Se₇₂", "nominal_atomic_percent": {"As": 15.0, "Ge": 13.0, "Se": 72.0}, "how_its_cells_were_made": "A learned potential (a NEP) cooled 6 melts of about 100 atoms (starting temperature 1200 K) at 0.7 K/ps, under 0.3 GPa, and another, PET-MAD, annealed them. VASP, in r²SCAN+rVV10 without spin, then relaxed each glass's atoms and volume at 0 K. The melts were cooled under a load, which was chosen to bring six trial glasses near their measured densities. So fast a quench leaves more disorder than a real glass has, and the composition may really crystallise or unmix.", "cell": "Number 5 of 6. One cell's values scatter about the glass's.", "atoms_in_the_cell": {"As": 14, "Ge": 13, "Se": 70}, "structure": {"method": "A learned potential's quench, last relaxed in r²SCAN+rVV10 by our DFT code.", "cubic_cell_side_angstrom": 14.286, "positions_angstrom": {"As": [[1.15, 5.1, 5.86], [10.9, 3.03, 7.84], [4.7, 6.18, 5.29], [10.72, 4.33, 3.39], [12.7, 9.21, 4.88], [14.0, 5.28, 13.55], [8.04, 11.34, 11.69], [7.99, 7.0, 10.36], [0.39, 13.33, 7.98], [9.56, 2.51, 0.86], [7.43, 7.41, 3.18], [7.33, 7.23, 13.87], [10.38, 13.97, 6.48], [0.23, 9.08, 13.7]], "Ge": [[13.66, 9.95, 7.97], [12.42, 7.31, 10.85], [4.42, 2.88, 9.64], [13.01, 0.48, 14.17], [9.63, 13.47, 14.07], [13.18, 2.42, 5.38], [2.35, 4.28, 11.49], [5.68, 9.2, 10.21], [4.2, 13.03, 2.7], [5.38, 10.37, 3.65], [1.68, 12.55, 0.08], [13.41, 10.79, 1.82], [4.09, 13.49, 9.26]], "Se": [[8.98, 7.46, 1.31], [6.36, 9.56, 5.65], [3.06, 7.9, 5.74], [1.83, 13.15, 9.9], [10.58, 0.76, 8.64], [5.63, 1.88, 3.27], [9.07, 12.08, 7.31], [0.91, 11.27, 6.76], [3.73, 0.71, 3.99], [0.33, 13.71, 12.8], [4.97, 11.69, 7.91], [4.26, 1.18, 7.94], [1.57, 0.44, 6.41], [6.72, 3.59, 9.75], [8.47, 3.75, 2.63], [13.99, 2.14, 1.3], [7.61, 2.58, 7.87], [7.23, 13.6, 7.31], [11.96, 6.52, 13.03], [10.31, 5.97, 5.09], [8.98, 8.04, 12.33], [7.98, 0.77, 0.43], [10.99, 2.19, 4.52], [7.37, 13.66, 11.03], [11.81, 11.01, 3.56], [3.76, 13.62, 0.42], [0.16, 7.67, 8.05], [11.18, 7.7, 3.71], [2.53, 5.37, 0.75], [11.5, 9.75, 6.9], [5.08, 13.78, 11.41], [2.93, 6.19, 12.85], [2.2, 10.46, 13.39], [7.61, 6.25, 7.11], [3.35, 4.19, 5.42], [0.54, 12.69, 2.16], [8.3, 0.56, 5.56], [13.97, 0.21, 5.0], [11.45, 9.51, 10.57], [0.01, 4.01, 4.04], [7.54, 4.19, 6.04], [1.33, 7.04, 4.44], [5.92, 10.47, 12.2], [5.29, 2.86, 1.18], [8.37, 9.27, 4.46], [10.74, 4.08, 10.03], [12.64, 10.6, 13.9], [13.38, 10.81, 10.16], [3.13, 11.09, 3.55], [4.69, 5.11, 1.63], [5.61, 6.96, 10.97], [3.79, 9.9, 8.96], [9.29, 3.95, 13.2], [2.83, 4.63, 9.2], [13.33, 3.05, 7.65], [5.31, 6.45, 7.59], [7.75, 9.08, 9.03], [8.53, 11.41, 14.1], [12.57, 3.87, 0.6], [10.66, 13.7, 11.93], [11.64, 1.48, 12.46], [7.17, 4.85, 13.23], [6.45, 12.36, 2.93], [0.32, 8.74, 1.82], [0.05, 3.76, 11.75], [0.46, 7.41, 10.34], [5.52, 8.53, 2.15], [11.01, 6.28, 9.2], [11.47, 13.58, 1.3], [3.72, 2.38, 11.87]]}}, "density": {"method": "The volume that VASP's r²SCAN+rVV10 gave after the learned potential's quench.", "known_error": "It was about 4% under the measured density in 32 chalcogenide glasses and films.", "g_per_cm3": 4.28}, "thermal_conductivity": {"method": "Calculated by the harmonic theory of Allen and Feldman, in r²SCAN+rVV10 without spin, by our plane-wave PAW DFT code. That relaxed the cell's atoms again at its volume, to 0.003 eV/Å, and found its force constants by perturbation theory, at 300 eV and Γ. They were interpolated to 4×4×4 wavevectors, with the long-ranged forces of the Born charges. A mode's diffusivity sums its couplings to the others by the heat flux, and we gave that sum's delta function a Gaussian's standard deviation of 0.39 meV, which is four spacings of the lower half of the modes. The modes have Bose–Einstein statistics, and the structure is frozen at every temperature. Anharmonicity, the long free paths of sound waves, any electrons' heat and a film's interfaces are left out.", "known_error": "It usually reads low, and it failed its check on changes. For about 35 chalcogenide glasses and films at room temperature, it gave a median of about 0.75 of the measured value, and 0.6 to 1.15 for eight in ten. Most bulk selenides read about 0.7, as did Ge₂Sb₂Te₅, the best-measured film, while one laboratory's films and two Te-rich glasses mostly read high. It followed the changes among bulk Ge–Ga–Se glasses, but among like tellurides it did worse than assuming none. Other temperatures are unchecked, and many such glasses soften or crystallise below 600 K.", "cautions": ["Some of these results are doubtful; see the notes after them."], "at_300_k_w_per_m_k": 0.138, "along_x_y_and_z_at_300_k_w_per_m_k": [0.143, 0.149, 0.123], "by_temperature_w_per_m_k": {"100 K": 0.126, "150 K": 0.133, "200 K": 0.136, "250 K": 0.137, "300 K": 0.138, "400 K": 0.139, "500 K": 0.139, "600 K": 0.14}, "notes_on_the_results": {"cautions": ["In this cell, some interpolated modes away from Γ are imaginary, and are left out."]}}, "dielectric_response": {"method": "Perturbation theory in r²SCAN+rVV10 by our DFT code, on one shifted k-point, with the ions' part from the harmonic modes at Γ. One soft mode can dominate that part in a cell.", "known_error": "These weren't checked against measurements, and defect levels in a quenched cell's gap can inflate them. In 99 chalcogenide cells the electronic constant was a median 6% above that of a method in VASP, and the static one 9%.", "electronic_dielectric_constant": 6.9, "static_dielectric_constant": 8.83, "mean_born_charges_e": {"As": 1.67, "Ge": 2.39, "Se": -0.78}}, "run_times": ["r²SCAN+rVV10 relaxation, perturbation theory with a field and Allen–Feldman sums in our DFT code (97 atoms): 1,008 s on 16 vCPUs (AMD EPYC)."]}